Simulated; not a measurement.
{"formula": "C17H17ClO4", "space_group": "P-1", "property": "Bader charges", "method": {"name": "r²SCAN+rVV10, with Bader's analysis of the density", "program": "our DFT code", "known_error": "In our tests on over 100 crystals, our DFT code's and VASP's mean charges of an element differed by 0.01 e in the median, and by about 0.3 e at most, in perchlorates, where our DFT code's match a calculation with all the electrons."}, "notes": ["Sites are numbered by element in the order of the structure's list, and are given only where an element's atoms differ by 0.05 e or more.", "A Bader charge is not an oxidation state: in a salt it's usually smaller, and in an alloy it also counts how the atoms share the space.", "Our own script averages the atoms' charges, and gives any maximum of the density on a bond between two like atoms of a non-metal or metalloid to those atoms.", "The remaining notes are on the crystal's structure and ground state.", "In a crystal of molecules, the gap in r²SCAN+rVV10 was typically 35 to 45% narrower than by G₀W₀ in our tests."], "values": {"mean_charges_e": {"C": 0.21, "H": 0.09, "O": -1.19, "Cl": -0.27}, "charges_of_unlike_sites_e": {"C1": -0.01, "C2": -0.01, "C3": -0.02, "C4": 0.61, "C5": 0.45, "C6": 1.57, "C7": 0.04, "C8": -0.01, "C9": 0.03, "C10": 0.0, "C11": 0.51, "C12": 0.02, "C13": 0.02, "C14": 0.41, "C15": -0.04, "C16": -0.03, "C17": -0.02, "H1": 0.04, "H2": 0.05, "H3": 0.03, "H4": 0.06, "H5": 0.06, "H6": 0.06, "H7": 0.05, "H8": 0.64, "H9": 0.04, "H10": 0.09, "H11": 0.06, "H12": 0.04, "H13": 0.04, "H14": 0.06, "H15": 0.06, "H16": 0.04, "H17": 0.1, "O1": -1.21, "O2": -1.15, "O3": -1.17, "O4": -1.23}, "mean_basin_volumes_Å3": {"C": 9.3, "H": 6.2, "O": 15.0, "Cl": 29.7}}, "structure": {"cell": {"a": 6.717, "b": 8.732, "c": 12.561, "alpha": 91.7, "beta": 100.66, "gamma": 96.01}, "sites": [["C", "2i", 0.0159, 0.1178, 0.3546], ["C", "2i", 0.0129, 0.8265, 0.0495], ["C", "2i", 0.0271, 0.7125, 0.9725], ["C", "2i", 0.0175, -0.0009, 0.275], ["C", "2i", 0.085, 0.4995, 0.8133], ["C", "2i", 0.1504, 0.901, 0.5839], ["C", "2i", 0.1714, 0.2447, 0.3708], ["C", "2i", 0.1807, 0.3737, 0.4535], ["C", "2i", 0.1701, 0.0032, 0.2118], ["C", "2i", 0.1744, 0.8723, 0.135], ["C", "2i", 0.2043, 0.6397, 0.9819], ["C", "2i", 0.3147, 0.2467, 0.3037], ["C", "2i", 0.318, 0.1305, 0.2242], ["C", "2i", 0.3127, 0.8134, 0.4468], ["C", "2i", 0.3484, 0.7945, 0.1445], ["C", "2i", 0.3643, 0.6789, 0.0699], ["C", "2i", 0.4714, 0.1502, 0.1517], ["H", "2i", 0.0424, 0.4312, 0.4374], ["H", "2i", 0.0633, 0.5429, 0.1683], ["H", "2i", 0.072, 0.6036, 0.7673], ["H", "2i", 0.0999, 0.3194, 0.0936], ["H", "2i", 0.1253, 0.1174, 0.9584], ["H", "2i", 0.1371, 0.4096, 0.7671], ["H", "2i", 0.1909, 0.3307, 0.5348], ["H", "2i", 0.2173, 0.1053, 0.6903], ["H", "2i", 0.3109, 0.4582, 0.453], ["H", "2i", 0.3415, 0.9314, 0.4238], ["H", "2i", 0.2663, 0.7348, 0.3756], ["H", "2i", 0.3735, 0.8549, 0.8035], ["H", "2i", 0.4408, 0.0624, 0.0859], ["H", "2i", 0.4713, 0.264, 0.118], ["H", "2i", 0.4491, 0.7816, 0.4987], ["H", "2i", 0.4745, 0.8272, 0.2113], ["H", "2i", 0.4997, 0.6195, 0.0772], ["O", "2i", 0.1221, 0.1243, 0.7407], ["O", "2i", 0.1443, 0.7971, 0.5038], ["O", "2i", 0.2352, 0.5304, 0.9096], ["O", "2i", 0.2904, 0.0081, 0.6038], ["Cl", "2i", 0.5047, 0.4034, 0.3148]], "relaxed_in": "r²SCAN+rVV10", "starting_structure": "a measured one from the Crystallography Open Database"}, "ground_state": {"method": "r²SCAN+rVV10", "program": "our DFT code", "energy_above_hull_meV_per_atom": 198, "magnetic_order": "none"}, "notes_on_the_results": {"notes": ["The remaining notes are on the crystal's structure and ground state.", "Its volume ends 6% smaller and its cell's b ends 9% shorter than in the measured structure from which it began. The calculation leaves out thermal and zero-point expansion."]}, "run_times": {"this_property": ["Our DFT code, r²SCAN+rVV10 single point with Bader charges (78 atoms, 72 k-points): 62 s on 16 vCPUs (Intel Xeon)."]}}